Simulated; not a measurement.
{"formula": "CoNi2", "space_group": "I4/mmm", "property": "optical response and colour of a metal", "method": {"name": "r²SCAN", "program": "dft", "known_error": "In our tests on 21 metals, its reflectance near 633 nm missed the measured one by 4 percentage points in the median, but by 19 to 28 in copper, TiN and AuAl₂, and in an earlier test by 38 in VN."}, "notes": ["The spectrum is that of independent particles, without local fields or spin–orbit coupling. The free electrons' damping isn't calculated, but taken as 0.1 eV. The transitions between bands are smeared by 0.1 eV, and their lifetimes, which would smooth peaks and dips, are left out.", "A reflectance is a flat surface's at normal incidence, and the colour is that of its mirror reflection in daylight. They and ε are means over polarisations. The film is free-standing and has that mean ε, and the sunlight is AM1.5G. The sphere is far smaller than the wavelength, and a value for a range is a mean over photon energy.", "These are the figures of the magnetic order that is given, and can change much with that order. The plasma energy and colour can be far off if the moments are false.", "The lowest plasmon is taken as the first energy at which ε₁ rises through zero with an ε₂ under 2, or under 5 if that zero is sharp. The strongest peak of energy loss can lie far higher. Over 8 eV ε₁ often grazes zero, so the plasmon can be many eV wide, and another zero could have counted. Its energy hasn't been tested against measurement.", "The remaining notes are on the crystal's structure and ground state.", "r²SCAN puts the magnetic metals Cr, Fe and Co too low in energy beside many of their compounds, so one that has been made can seem unstable, most of all where that element is among its competing phases.", "r²SCAN can give a metal moments that are too large, or that the real one lacks, and can choose the wrong order."], "structure": {"cell": {"a": 2.448, "c": 10.573}, "sites": [["Co", "2a", 0, 0, 0], ["Ni", "4e", 0, 0, 0.3338]], "relaxed_in": "r²SCAN", "starting_structure": "a calculated one from the Alexandria database"}, "values": {"unscreened_plasma_energy_of_free_electrons_eV": 7.11, "least_unscreened_plasma_energy_over_polarisations_eV": 6.56, "polarisation_of_plasmon_and_onset": "across c", "lowest_plasmon_eV": 11.76, "interband_onset_eV": null, "reflectance_percent": {"450 nm": 66, "550 nm": 65, "633 nm": 65, "650 nm": 65}, "permittivity_at_633_nm": {"ε1": -9.7, "ε2": 23}, "interband_ε2": {"0.5 eV": 67, "0.75 eV": 52, "1 eV": 35, "1.25 eV": 26, "1.5 eV": 25, "2 eV": 23, "3 eV": 13, "5 eV": 4.0}, "plasmonic_quality_−ε1/ε2_at_633_nm": 0.42, "colour_CIELAB": {"L*": 84, "a*": 0, "b*": -1, "C*": 1}, "sunlight_absorbed_by_an_opaque_piece_percent": 28, "daylight_through_a_10_nm_film_percent": 18, "width_of_hyperbolic_range_eV": 0.0, "absorption_of_a_small_sphere_in_water_um2_per_um3": {"400 to 700 nm": 13, "700 to 1350 nm": 3.7}, "mean_interband_ε2_from_800_to_2500_nm": 38}, "ground_state": {"method": "r²SCAN", "program": "dft", "energy_above_hull_meV_per_atom": 6, "magnetic_order": "ferromagnetic"}, "notes_on_the_results": {"notes": ["The free electrons' plasma energy is 7.11 eV (7.4 across c and 6.6 along c). The plasmon is given for light polarised across c, where the crystal conducts best. That polarisation's ε₁ first rises through zero at 5.99 eV, but with an ε₂ of 4.1 that is too damped to count as a plasmon. With such a loss a zero counts only if its width is under a fifth of its energy, and this one's width is 1.79 eV. The lowest zero that is sharp, or has little loss, is the plasmon at 11.76 eV.", "Up to 8 eV, the mean ε₂ of the transitions between bands has a local peak of 6.7 at 6.6 eV. For light polarised across c, the ε₂ of the transitions between bands is already over 1 at 0.3 eV, the lowest energy that is looked at, so no onset is given. A clear window, in which it stays under 1 just above the plasmon, is looked for only where the plasmon lies under 5 eV.", "The absorption of a small sphere of it in water has no strong, clear peak between 0.5 and 5 eV, but rises to 124 μm² per μm³ by 5 eV. The sphere's plasmon needs ε₁ near −3.5 and a small ε₂.", "From 6.38 eV to 6.49 eV, ε₁ is negative for one polarisation and positive for another. But to count as hyperbolic it has to be larger in size than ε₂ in both, and no such range is 0.05 eV wide. Within that stretch it comes nearest at 6.41 eV, where ε is −0.26 + 6.5i across c and 0.21 + 5.9i along c."]}, "run_times": {"this_property": ["r²SCAN single point with independent-particle optics (3 atoms, 6,561 k-points, 27 empty bands, spin-polarised): 9.8 min on 4 vCPUs (AMD EPYC)."]}}